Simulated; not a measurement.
{"step": "BH3* + F* → BH2* + HF*", "covered_by": "F*, 12 in the cell, or 10.7 a nm²", "face": "Mo(110)", "about": "Part of a network of reactions for the thermal atomic layer deposition of Mo on itself. The slab was cut from the crystal at rev-vdW-DF2's lattice (a = 3.149 Å), and is 6.7 Å thick, with its lowest 50% of atoms held. In rev-vdW-DF2's tests of this slab with Cl, CO and an adatom, a finer k-mesh than the energies' moved an energy of adsorption by up to 0.03 eV (1.5%), a wider cell (where the site was the same) by 0.02 eV (0.8%), and more held layers by 0.02 eV (0.9%), where the percentages are of those energies' mean size. ", "method": "Plane-wave PAW DFT in our DFT code. rev-vdW-DF2 made the structures and vibrations, from starts that learned potentials proposed, and r²SCAN+rVV10, optB88-vdW and RPBE are single points on those structures. optB88-vdW is close kin to rev-vdW-DF2, so their agreement shows little. RPBE has no dispersion, so it binds large fragments too weakly, to the slab and to each other. A star marks what is adsorbed. Energies are electronic, with no zero-point energy unless they say so. PET-MAD ran with D3 dispersion. The slab is Mo64, with its lowest 32 atoms held, in a cell of 1.12 nm² by 22.5 Å, with a dipole correction. Its k-mesh is 2×2 shifted for structures and 3×3 for energies, which are extrapolated from a Gaussian smearing of 0.2 eV. Each energy had a search for lower electronic states. rev-vdW-DF2's also tested for a magnet, and the other methods have spin only where it found one. In a bond or a structure the slab's atoms are marked (s) and the layer's (l), and z is from the slab's highest atom under the layer alone. Atoms count as bonded within 1.22 times the sum of their covalent radii plus 0.1 Å, and hollows of different stacking aren't told apart. Wavenumbers are with the slab held still, so by the reduced mass the stretch of a bond to one of its atoms is too low, by up to about half where that atom is much the lighter. The layer is held still too, so the stretch of a heavy atom's bond to one of its light atoms can be several times too low. The layer's copies are spectators, and whatever the equation names is added to them. Every structure has that same count, which stay whole on the slab but are arranged anew, and its energy is taken against the layer alone, as its own search arranged it, which needn't be the lowest way. What is added can squeeze the spectators into the rest of a small cell, which can cost more than on a wide face at this coverage. Only a metal atom that is added, bare or in a complex, may bond to spectators, and not if one of its ligands is their like. Any other bond to one counts as another species, and so as another step. Whether such a layer would form, or last at a process's temperature, isn't tested here. Each reactant and product is at its lowest found, in a cell of its own with the whole layer.", "the_layer_alone_in_rev-vdW-DF2": {"copies_by_their_bonds": {"F to 3 Mo": 8, "F to 2 Mo": 4}}, "search": "The learned potential PET-MAD began 18 scans and 40 guesses with the bonds half made, tried tops in 64 further arrangements of the spectators, and refined the lowest. DFT tried 3 of its lowest paths, and a lower one may exist. Moves between sites, of the spectators too, are taken to be faster than the step.", "known_errors": ["Against 15 barriers of small molecules on Ru, Rh, Ir and NiAl, derived from measurements (three are those of functionals that match molecular beams, one of them RPBE), the mean absolute error was 0.41 eV (46% of the mean size) in rev-vdW-DF2, 0.50 (55%) in r²SCAN+rVV10, 0.35 (39%) in optB88-vdW and 0.16 (18%) in RPBE. On average rev-vdW-DF2 put the 7 from the gas 0.56 eV (77%) too low, the 5 splittings on the surface 0.29 eV (31%) too low and the 3 recombinations 0.28 eV (22%) too high. In rev-vdW-DF2, 29 differences between them of over 0.2 eV (0.87 on average) were 58% off, and 86% had the right sign. So rev-vdW-DF2 missed our pass mark (0.2 eV and 25%, with differences under 50% off and 85% right in sign). RPBE met it. Trends between faces are barely tested. No measured case had a halogen, a precursor or a large ligand, or was on Mo or a silicide.", "That check is of clean faces. Among spectators only two values were checked, water's binding among O on Ru and CO's barrier to burning among O on Rh (with 0.44 of a layer, against the measured 0.5), and the mean absolute error was 0.18 eV (20% of the mean size) in rev-vdW-DF2, 0.33 (37%) in r²SCAN+rVV10, 0.18 (21%) in optB88-vdW and 0.27 (30%) in RPBE. These are too few for a pass.", "A lower arrangement may exist. A fragment that is no step's reactant has seldom had such a start.", "Of 161 random states and tops on covered faces, a search twice as long from another seed found one lower by over 0.1 eV for 29 (18%), by 1.12 eV at most, and only a higher one for 25. It found one for 1 of the 2 that had none.", "In 14 random cases with no spin in the narrower cells, VASP's r²SCAN+rVV10 gave the saddles' heights over their two ends within 0.008 eV of this program's on average (1.0% of their mean size), and 0.04 eV at worst."], "outcome": "The top is a saddle that was converged on DFT's forces, with a negative curvature along its mode. DFT relaxations from its two sides gave the structures before and after it. Those could stop at 0.05 eV/Å, so either may be a shelf and no true minimum.", "top_above_the_reactants_eV": {"covered": {"rev-vdW-DF2": 1.72, "r²SCAN+rVV10": 1.72, "optB88-vdW": 1.8, "RPBE": 1.86, "range": "0.14 eV, 8% of their mean size (0.08 eV without RPBE)"}, "clean": {"rev-vdW-DF2": 1.75, "r²SCAN+rVV10": 1.88, "optB88-vdW": 1.84, "RPBE": 1.61}}, "top_above_the_products_eV": {"covered": {"rev-vdW-DF2": 0.87, "r²SCAN+rVV10": 0.84, "optB88-vdW": 0.89, "RPBE": 1.04, "range": "0.20 eV, 22% of their mean size (0.05 eV without RPBE)"}, "clean": {"rev-vdW-DF2": 0.27, "r²SCAN+rVV10": 0.29, "optB88-vdW": 0.28, "RPBE": 0.34}}, "reaction_energy_eV": {"covered": {"rev-vdW-DF2": 0.85, "r²SCAN+rVV10": 0.88, "optB88-vdW": 0.9, "RPBE": 0.83, "range": "0.07 eV, 8% of their mean size (0.05 eV without RPBE)", "signs": "agree"}, "clean": {"rev-vdW-DF2": 1.48, "r²SCAN+rVV10": 1.59, "optB88-vdW": 1.56, "RPBE": 1.27}}, "rise_of_the_top_from_the_clean_face_eV": {"rev-vdW-DF2": 0.6, "r²SCAN+rVV10": 0.53, "optB88-vdW": 0.64, "signs": "agree"}, "rates": {"about": "By transition-state theory, at kT/h over the highest in free energy of the top and the two sides, with no tunnelling, diffusion or count of equivalent paths. Where two fragments meet, a constant is per site, and is to be multiplied by both coverages. The adsorbate's atoms vibrate harmonically on a rigid slab, with imaginary modes and those under 50 cm⁻¹ raised to that, which understates the entropy of what is loosely bound. They leave out the layer's own vibrations and the entropy of its arrangements.", "°C": [200, 300, 400], "forward": {"rev-vdW-DF2_zero_point_change_to_the_top_eV": -0.12, "rev-vdW-DF2_prefactor_over_the_top_at_300_°C_per_s": "9.6e+12", "log10_rate_constant_per_s": {"rev-vdW-DF2": [-4.1, -1.1, 1.1], "r²SCAN+rVV10": [-4.1, -1.1, 1.1], "optB88-vdW": [-5.0, -1.8, 0.5], "RPBE": [-5.7, -2.3, 0.0], "range": [1.6, 1.2, 1.1], "range_without_RPBE": [0.9, 0.7, 0.6]}}, "backward": {"rev-vdW-DF2_zero_point_change_to_the_top_eV": -0.15, "rev-vdW-DF2_prefactor_over_the_top_at_300_°C_per_s": "5.4e+12", "log10_rate_constant_per_s": {"rev-vdW-DF2": [5.0, 6.4, 7.4], "r²SCAN+rVV10": [5.3, 6.7, 7.6], "optB88-vdW": [4.7, 6.2, 7.2], "RPBE": [3.3, 4.9, 6.1], "range": [2.0, 1.8, 1.5], "range_without_RPBE": [0.6, 0.5, 0.4]}}}, "in_rev-vdW-DF2": {"apart": {"BH3*": "B to 3 Mo; H to 1 Mo (×2)", "F*": "F to 3 Mo", "BH2*": "B to 4 Mo; H to 1 Mo", "HF*": "F to 1 Mo"}, "along_the_path": {"before": {"eV_against_the_top_on_the_structures_mesh": -1.35, "parting_B1–H4_Å": 1.29, "forming_H4–F5_Å": 3.35, "bonded": "B to 3 Mo; H to 1 Mo (×2); F to 2 Mo"}, "top": {"eV_against_the_top_on_the_structures_mesh": 0.0, "parting_B1–H4_Å": 1.74, "forming_H4–F5_Å": 1.19, "bonded": "B to 4 Mo; H to 1 Mo; F to 1 Mo"}, "after": {"eV_against_the_top_on_the_structures_mesh": -0.19, "parting_B1–H4_Å": 2.44, "forming_H4–F5_Å": 0.96, "bonded": "B to 4 Mo; H to 1 Mo; F to 1 Mo"}}, "at_the_top": {"bonds_to_the_slab_Å": {"B1–Mo(s)": [2.22, 2.31, 2.56, 2.57], "H3–Mo(s)": [1.93], "F5–Mo(s)": [2.19]}, "own_bonds_Å": {"B1–H2": 1.21, "B1–H3": 1.34, "H4–F5": 1.19}, "bader_charge_e": -0.93, "bader_charges_e": {"B1": 0.35, "H2": -0.49, "H3": -0.46, "H4": 0.34, "F5": -0.66}, "work_function_eV": {"the_layer_alone": 5.59, "with_it": 5.82}, "wavenumbers_cm-1": "1025i 144 213 279 368 413 444 483 570 800 849 1028 1228 1592 2500", "to_the_nearest_spectators_Å": ["F5–F(l) 2.64", "F5–F(l) 2.83", "H3–F(l) 2.84"], "structure_Å": "B1 0.00 0.00 1.52; H2 -0.33 0.11 2.67; H3 1.30 0.36 1.49; H4 0.12 -1.73 1.70; F5 0.09 -2.86 2.04; Mo(s) -1.67 1.34 0.10; Mo(s) -0.93 -1.16 -0.13; Mo(s) 0.89 1.42 -0.07; Mo(s) 1.65 -1.12 -0.08; Mo(s) 0.13 -3.81 0.07; F(l) -1.73 -4.64 1.35; F(l) -2.51 -1.98 1.34; F(l) 4.12 0.18 1.64"}}, "notes_on_the_results": {"doubts": ["In rev-vdW-DF2 1 of 5 starts of HF* didn't stay as they were. The lowest of those bonded to a spectator, or changed or pushed off one, 0.10 eV above the given state."]}, "run_times": ["a search for a fragment's layers with the learned potential PET-MAD (90 atoms): 5,253 s on 16 vCPUs (AMD EPYC).", "anneals by molecular dynamics, and relaxations with a learned potential, and not DFT (76 atoms): 202 s on one shared H100.", "relaxations with a learned potential, and not DFT (76 atoms): 2 s on one shared H100.", "rev-vdW-DF2 relaxation of a slab in our DFT code, 5 runs (76 atoms): 44 to 110 s each on 16 vCPUs (AMD EPYC, Intel Xeon).", "rev-vdW-DF2 single point on a slab in our DFT code, with a search for lower electronic states, 3 runs (76 to 81 atoms): 23 to 255 s each on 16 vCPUs (AMD EPYC).", "a search for a fragment's poses with the learned potential PET-MAD (68 atoms): 85 s on 16 vCPUs (AMD EPYC).", "a search for a step's saddles with the learned potential PET-MAD, 2 runs (69 to 81 atoms): 1,292 to 1,451 s each on 16 vCPUs (Intel Xeon).", "a search for a fragment's poses among spectators with the learned potential PET-MAD (80 atoms): 278 s on 16 vCPUs (AMD EPYC).", "rev-vdW-DF2 search for a saddle and its ends in our DFT code, with the learned potential PET-MAD choosing the steps (81 atoms): 1,960 s on 16 vCPUs (Intel Xeon).", "r²SCAN+rVV10 single point on a slab in our DFT code, with a search for lower electronic states, 2 runs (76 to 81 atoms): 183 to 411 s each on 16 vCPUs (Intel Xeon).", "optB88-vdW single point on a slab in our DFT code, with a search for lower electronic states, 2 runs (76 to 81 atoms): 45 to 92 s each on 16 vCPUs (AMD EPYC, Intel Xeon).", "RPBE single point on a slab in our DFT code, with a search for lower electronic states, 2 runs (76 to 81 atoms): 31 to 49 s each on 16 vCPUs (AMD EPYC).", "rev-vdW-DF2 force constants of an adsorbate by finite differences in our DFT code (81 atoms): 776 s on 16 vCPUs (Intel Xeon)."]}